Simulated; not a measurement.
{"formula": "BaSrZrO4", "space_group": "I4mm", "property": "band gap under pressure", "method": {"name": "r²SCAN, from cells of slightly less and more volume with the shape and atoms relaxed, at 0 K", "program": "dft", "known_error": "In our tests of r²SCAN on nine mostly stiff crystals without moments, the gap's dE/d ln V was on average 1.0 eV from the measured one and its dE/dP 7 meV per GPa, though a soft crystal's error per GPa can be many times that."}, "notes": ["The remaining notes are on the crystal's structure and ground state.", "The gap in r²SCAN is typically 20 to 30% too narrow, by our tests."], "caution": "Some of these results are doubtful; see the notes after them.", "structure": {"cell": {"a": 4.159, "c": 13.121}, "sites": [["Ba", "2a", 0, 0, 0], ["Sr", "2a", 0, 0, 0.2942], ["Zr", "2a", 0, 0, 0.6505], ["O", "2a", 0, 0, 0.4868], ["O", "2a", 0, 0, 0.8095], ["O", "4b", 0, 0.5, 0.1544]], "relaxed_in": "r²SCAN", "starting_structure": "a calculated one from the Alexandria database"}, "values": {"gap_slope_with_pressure_meV_per_GPa": 15.4, "gap_slope_with_log_volume_eV": -1.87, "least_direct_gap_slope_with_log_volume_eV": -0.56, "hydrostatic_bulk_modulus_GPa": 122}, "ground_state": {"method": "r²SCAN", "program": "dft", "energy_above_hull_meV_per_atom": 48, "band_gap_eV": 3.74, "magnetic_order": "none"}, "notes_on_the_results": {"notes": ["With 2% less and more volume (steps of 0.02 in ln V), and the shape and atoms relaxed, the pressure changes by +2.55 and −2.32 GPa, which is a bulk modulus of 122 GPa. Each 1% of volume changes a by 0.33% and c by 0.35%.", "The r²SCAN gap changes by +37 meV when squeezed and by −38 meV when stretched, so dE/d ln V is −1.87 eV and dE/dP is 15.4 meV per GPa.", "The least direct gap changes by +9 meV when squeezed and by −13 meV when stretched, so its dE/d ln V is −0.56 eV and its dE/dP is 4.6 meV per GPa.", "Its elastic constants didn't settle whether the structure is mechanically stable, and these results are for it with its symmetry kept.", "A slope of under 1 eV in the volume is within the method's error, so even its sign is unsure."]}, "run_times": {"this_property": ["r²SCAN relaxation in a fixed cell, 5 runs (7 atoms, 400 k-points): from 15 s (2 steps) to 26 s (5 steps) on 4 vCPUs (AMD EPYC), summing to 1.8 min.", "r²SCAN single point with band energies, 3 runs (7 atoms, bands at 39 k-points): from 10 s to 11 s (both of those: 100 k-points) on 4 vCPUs (AMD EPYC), summing to 31 s.", "Together these used 9.2 vCPU-minutes."]}}